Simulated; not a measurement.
{"property": "hyperfine couplings of a paramagnetic defect, as ESR and ENDOR would see them", "host": "silicon", "formula": "Si", "defect": "Au on a site of Si next to an interstitial H", "symbol": "Au_Si–H_i", "charge": 0, "spin_S": "1", "method": "Every coupling is calculated by DFT, and not measured, in the plane-wave PAW program VASP 6.6.1 (a patched build), with the tensors as in Szász, Hornos, Marsman and Gali (Phys. Rev. B 88, 075202). Each is under its method's name: the screened hybrid HSE06; DD-PBE0, an unscreened hybrid with a share of 1/ε∞ = 0.089 of exact exchange (with ε∞ from HSE06 in our DFT code); the meta-GGA r²SCAN; or the GGA PBEsol. With less exact exchange a trapped carrier tends to spread further. The cell has 216 sites, on r²SCAN's lattice from our DFT code, with the Γ point alone, a cutoff of 400 eV and the PAW files Au, H and Si_GW. The starting structure and the spin came from an earlier search over sites, shapes and spins, in r²SCAN and HSE06 in our DFT code. HSE06 relaxed it at that spin, aiming at forces under 0.05 eV/Å. Each method was then made self-consistent at that one structure and spin, from HSE06's orbitals. To show the one k-point's error, which is probably smaller in the hybrids, PBEsol was also run on a 2×2×2 Monkhorst–Pack mesh. The contact term includes VASP's perturbative term for the core's polarisation at Au, which VASP finds with a GGA's potential in every method. It leaves out the frozen core's polarisation at Si. No quadrupole coupling is given for Au, as the field gradient there depends too much on the PAW file or on spin–orbit coupling. No zero-field splitting is given, since this method can't give one for spins on heavier atoms or on separate anions. The calculation is scalar-relativistic, with no spin–orbit coupling, and so has no g shift and no orbital term. It has no vibrations either. Nuclear spins, moments and abundances are from EasySpin's table, after Stone (IAEA INDC(NDS)-0658 and 0650).", "lab_check": "For transition-metal guests' own nuclei, the method missed its check against 28 measured couplings: HSE06's median error in a coupling's size was 39%, with 8 within 30%. DD-PBE0's was 39%, r²SCAN's 51% and PBEsol's 48%. Even the 16 d³ and d⁵ ions of V to Fe, which have little orbital moment, were all too small in size in HSE06, by 30 to 57%. The 5 d⁷ and d⁸ ions of Co, Ni and Cu, whose orbital term is left out, were all too large, by 15 to 216%. For nuclei other than transition-metal guests' own, the method passed its check against 73 measured couplings of 45 centres: HSE06's median error in a coupling's size was 7%, with 65 within 30%. DD-PBE0's was 7%, r²SCAN's 10% and PBEsol's 19%. HSE06's median error in 16 measured quadrupole couplings' sizes was 8%, and 58 of 71 centres had the point group of their source's model. Signs weren't checked, and many of the measured values were read from abstracts or from others' tables. Another 8 measured centres have no finished calculation.", "known_error": "In tests in HSE06 on a few centres, the largest coupling of the atom with the most spin changed by up to 7% in a cell twice as large (5 centres, in SiC, AlN, Si₃N₄ and HfO₂), by up to 3% with a higher cutoff and finer grids (9 centres), and by under 1% when relaxed further (10). In the first two of those tests, weaker couplings changed by up to 11% and 6%. All of those were at the Γ point. For five more centres in smaller cells of InGaZnO₄, In₂O₃ and ZnO, three of them at a mean-value point, the higher cutoff and finer grids changed none by over 4%. In narrower gaps the spin reaches further, and the errors are larger: for Se⁺ in Si, in PBEsol, 512 sites on a mesh changed the nearest Si's coupling by about 20%, and a weaker one by over a factor of two. Each PAW file was tested on a few small radicals or free ions, against all-electron X2C in PySCF in the same functional, with the coupling's operator by our own code. Each isotope below has VASP's error in a for the worst test with s-like spin, and for the worst with pure p or d spin, whose a comes from polarisation alone, where there was such a test. Those errors are percentages of the all-electron HSE06 value, and a positive one lies on the side away from zero. With p or d spin, much of r²SCAN's and PBEsol's difference from HSE06 in a is this error in the core's treatment, so b and the atoms' spins compare the functionals more fairly. The field gradients weren't tested in that way. Quadrupole couplings of B, Zn, Ga, Ge and In may be somewhat off. Searching 61 defects again, with three times the random moves, found a lower state at 7 of their 183 stable charges (4%).", "definitions": "Couplings are for H = S·A·I, with the state's whole spin S, and include the sign of the isotope's magnetic moment. The isotropic part a is the contact term. The axial part b is half of the dipolar principal value of largest size, so an axial tensor has a + 2b along its axis and a − b across it. At g = 2, 28.0 MHz splits a line by 1 mT. Vzz is the electric field gradient's principal value of largest size, and η is |Vxx − Vyy|/|Vzz|. In the methods other than HSE06, b and Vzz are from the principal values whose axes lie nearest to HSE06's. An atom's spin is the net spin, in electrons, of all the space that is nearer to it than to any other atom, so a vacancy's is shared among its neighbours. The parts by angular momentum are those within its PAW sphere, which misses much of a diffuse orbital and can take in some of a neighbour's. Places are in Å from the defect's middle. They and the axes are in the Cartesian frame of the primitive cell below. A small v is a vacancy.", "notes": ["Another state, with S = 0, was relaxed too, and in HSE06 lies 0.03 eV above this one, which is too close to tell which is the ground state.", "Spin lies in the d shell of Au. Except in high-spin d⁵ and octahedral d³, the missing orbital term can change its couplings by up to a factor of three, or even their sign."], "structure_in_HSE06": {"in_words": "One Au lies on a 4-fold site of Si, with 1 H at 1.71 Å and 4 Si at 2.36 to 2.55 Å. One H lies between the sites, with 1 Si at 1.69 Å and 1 Au at 1.71 Å. Those two atoms are 1.71 Å apart.", "atoms_as_element_x_y_z_spin": ["Au -0.15 0.60 -0.60 0.31", "H 0.15 -0.60 0.60 0.05", "Si -1.47 -0.95 0.95 0.10", "Si -1.38 2.02 -2.02 0.12", "Si -0.07 -2.27 2.26 0.00", "Si 1.36 2.01 0.78 0.28", "Si 1.36 -0.78 -2.01 0.28", "Si 1.31 -0.79 3.50 0.00", "Si 1.31 -3.50 0.79 0.00", "Si 2.67 0.59 2.12 0.03", "Si 2.67 -2.12 -0.59 0.03"]}, "spin_on_all_atoms_by_element": {"HSE06": {"Au": 0.31, "H": 0.05, "Si": 1.64}, "DD-PBE0": {"Au": 0.29, "H": 0.05, "Si": 1.66}, "r²SCAN": {"Au": 0.29, "H": 0.05, "Si": 1.67}, "PBEsol": {"Au": 0.26, "H": 0.04, "Si": 1.7}, "PBEsol on the mesh": {"Au": 0.27, "H": 0.05, "Si": 1.68}}, "isotopes": {"¹⁹⁷Au": {"I": "3/2", "γ/2π_MHz/T": 0.741, "Q_barn": 0.547, "natural_abundance_percent": 100.0, "tests_on_radicals": {"with pure d spin": {"all_electron_a_in_HSE06_MHz": -179, "VASP's_error_percent": {"HSE06": -9, "PBEsol": 14}}, "with s-like spin": {"all_electron_a_in_HSE06_MHz": 2786, "VASP's_error_percent": {"HSE06": 5, "r²SCAN": 8, "PBEsol": 12}}, "VASP's_error_in_b_in_HSE06_percent": 25}}, "¹H": {"I": "1/2", "γ/2π_MHz/T": 42.577, "natural_abundance_percent": 99.9885, "tests_on_radicals": {"with s-like spin": {"all_electron_a_in_HSE06_MHz": 1440, "VASP's_error_percent": {"HSE06": 0, "r²SCAN": 1, "PBEsol": 0}}}}, "²⁹Si": {"I": "1/2", "γ/2π_MHz/T": -8.465, "natural_abundance_percent": 4.6832, "tests_on_radicals": {"with s-like spin": {"all_electron_a_in_HSE06_MHz": -416, "VASP's_error_percent": {"HSE06": 1, "r²SCAN": -5, "PBEsol": 2}}, "with pure p spin": {"all_electron_a_in_HSE06_MHz": -145, "VASP's_error_percent": {"HSE06": 3, "r²SCAN": -15, "PBEsol": 8}}, "VASP's_error_in_b_in_HSE06_percent": -1}}}, "about_the_shells": "No symmetry was imposed on the runs. The approximate point group has those of the crystal's operations that keep the nearby atoms within 0.07 Å (0.2 Å in a flexible network, if its bonds match), and the main spins and their couplings within 15%, in HSE06 or on a mesh if one was run. Spins and tensors are averaged over it, since the supercell and its k-point often have less symmetry than the defect. Where they split like nuclei by more than that, the group found is too low. A shell is the nuclei of one element that lie about as far from the defect's middle and whose principal values match within about 5% of the largest, by symmetry or by chance. Its values are their mean, and its place, neighbours and axis are those of one of them. Only the defect's own atoms, those with the most spin and the most strongly coupled are given, and none that lies nearly as close to the defect's image in the next cell. The values are for one frozen structure, whose spin can be gathered on fewer atoms than ESR finds. A real centre that hops or tunnels between like distortions shows their average, and one on another of the host's sites may differ.", "approximate_point_group": "Cs", "shells": [{"nucleus": "¹⁹⁷Au", "count": 1, "role": "the defect's own and the one with the most spin in HSE06", "place_Å": "-0.15 0.60 -0.60", "neighbours": "1 H at 1.71 Å and 4 Si at 2.36 to 2.55 Å", "spin_on_each_atom": {"HSE06": 0.312, "DD-PBE0": 0.29, "r²SCAN": 0.29, "PBEsol": 0.257, "PBEsol on the mesh": 0.27}, "spin_in_its_sphere_in_HSE06": {"s": -0.005, "p": 0.156, "d": 0.066}, "isotropic_a_MHz": {"HSE06": -32.1, "DD-PBE0": -23.0, "r²SCAN": -34.4, "PBEsol": -10.8, "PBEsol on the mesh": -10.6}, "core's_part_of_a_in_HSE06_MHz": -3.56, "axial_b_MHz": {"HSE06": -9.04, "DD-PBE0": -8.18, "r²SCAN": -8.46, "PBEsol": -7.07, "PBEsol on the mesh": -7.34}, "principal_values_in_HSE06_MHz": [-50.2, -23.9, -22.3], "axis_of_b_in_HSE06": "0.10 0.70 -0.70"}, {"nucleus": "¹H", "count": 1, "role": "the defect's own", "place_Å": "0.15 -0.60 0.60", "from_the_nearest_atom_with_the_most_spin_Å": 1.71, "neighbours": "1 Si at 1.69 Å and 1 Au at 1.71 Å", "spin_on_each_atom": {"HSE06": 0.051, "DD-PBE0": 0.049, "r²SCAN": 0.046, "PBEsol": 0.045, "PBEsol on the mesh": 0.047}, "spin_in_its_sphere_in_HSE06": {"s": -0.007, "p": 0.002}, "isotropic_a_MHz": {"HSE06": -15.0, "DD-PBE0": -10.3, "r²SCAN": -13.2, "PBEsol": -5.87, "PBEsol on the mesh": -5.57}, "axial_b_MHz": {"HSE06": 1.39, "DD-PBE0": 1.26, "r²SCAN": 1.28, "PBEsol": 1.08, "PBEsol on the mesh": 1.06}, "principal_values_in_HSE06_MHz": [-16.9, -15.8, -12.2], "axis_of_b_in_HSE06": "-0.49 -0.62 0.62"}, {"nucleus": "²⁹Si", "count": 2, "place_Å": "1.36 -0.78 -2.01", "from_the_nearest_atom_with_the_most_spin_Å": 2.48, "neighbours": "3 Si at 2.33 to 2.35 Å and 1 Au at 2.48 Å", "spin_on_each_atom": {"HSE06": 0.284, "DD-PBE0": 0.256, "r²SCAN": 0.266, "PBEsol": 0.218, "PBEsol on the mesh": 0.226}, "spin_in_its_sphere_in_HSE06": {"s": 0.016, "p": 0.108, "d": 0.003}, "isotropic_a_MHz": {"HSE06": -61.9, "DD-PBE0": -52.2, "r²SCAN": -63.3, "PBEsol": -44.3, "PBEsol on the mesh": -50.2}, "axial_b_MHz": {"HSE06": -17.2, "DD-PBE0": -15.3, "r²SCAN": -16.0, "PBEsol": -12.8, "PBEsol on the mesh": -13.1}, "principal_values_in_HSE06_MHz": [-96.3, -45.2, -44.3], "axis_of_b_in_HSE06": "-0.58 0.59 0.57"}, {"nucleus": "²⁹Si", "count": 1, "place_Å": "-1.38 2.02 -2.02", "from_the_nearest_atom_with_the_most_spin_Å": 2.36, "neighbours": "3 Si at 2.33 to 2.35 Å and 1 Au at 2.36 Å", "spin_on_each_atom": {"HSE06": 0.116, "DD-PBE0": 0.108, "r²SCAN": 0.106, "PBEsol": 0.098, "PBEsol on the mesh": 0.099}, "spin_in_its_sphere_in_HSE06": {"s": 0.004, "p": 0.037, "d": 0.006}, "isotropic_a_MHz": {"HSE06": -12.8, "DD-PBE0": -10.5, "r²SCAN": -11.9, "PBEsol": -9.33, "PBEsol on the mesh": -11.1}, "axial_b_MHz": {"HSE06": -6.06, "DD-PBE0": -5.45, "r²SCAN": -5.48, "PBEsol": -4.6, "PBEsol on the mesh": -4.61}, "principal_values_in_HSE06_MHz": [-24.9, -6.75, -6.69], "axis_of_b_in_HSE06": "0.71 -0.50 0.50"}, {"nucleus": "²⁹Si", "count": 2, "place_Å": "1.33 4.68 3.50", "from_the_nearest_atom_with_the_most_spin_Å": 5.97, "neighbours": "4 Si at 2.36 Å", "spin_on_each_atom": {"HSE06": 0.034, "DD-PBE0": 0.035, "r²SCAN": 0.036, "PBEsol": 0.035, "PBEsol on the mesh": 0.035}, "spin_in_its_sphere_in_HSE06": {"s": 0.003, "p": 0.014, "d": 0.001}, "isotropic_a_MHz": {"HSE06": -11.0, "DD-PBE0": -10.5, "r²SCAN": -12.9, "PBEsol": -11.1, "PBEsol on the mesh": -12.9}, "axial_b_MHz": {"HSE06": -2.36, "DD-PBE0": -2.34, "r²SCAN": -2.39, "PBEsol": -2.25, "PBEsol on the mesh": -2.15}, "principal_values_in_HSE06_MHz": [-15.7, -8.74, -8.5], "axis_of_b_in_HSE06": "0.52 0.60 0.61"}, {"nucleus": "²⁹Si", "count": 1, "place_Å": "-1.47 -0.95 0.95", "from_the_nearest_atom_with_the_most_spin_Å": 2.55, "neighbours": "1 H at 1.69 Å, 3 Si at 2.33 to 2.35 Å and 1 Au at 2.55 Å", "spin_on_each_atom": {"HSE06": 0.097, "DD-PBE0": 0.092, "r²SCAN": 0.095, "PBEsol": 0.086, "PBEsol on the mesh": 0.086}, "spin_in_its_sphere_in_HSE06": {"s": 0.001, "p": 0.039, "d": 0.004}, "isotropic_a_MHz": {"HSE06": -2.89, "DD-PBE0": -3.54, "r²SCAN": -6.44, "PBEsol": -5.25, "PBEsol on the mesh": -6.45}, "axial_b_MHz": {"HSE06": -6.18, "DD-PBE0": -5.68, "r²SCAN": -5.93, "PBEsol": -4.9, "PBEsol on the mesh": -4.95}, "principal_values_in_HSE06_MHz": [-15.2, 3.6, 2.98], "axis_of_b_in_HSE06": "0.78 0.44 -0.44"}, {"nucleus": "²⁹Si", "count": 2, "place_Å": "4.04 -3.50 -1.94", "from_the_nearest_atom_with_the_most_spin_Å": 6.01, "neighbours": "4 Si at 2.36 to 2.37 Å", "spin_on_each_atom": {"HSE06": 0.032, "DD-PBE0": 0.032, "r²SCAN": 0.033, "PBEsol": 0.032, "PBEsol on the mesh": 0.033}, "spin_in_its_sphere_in_HSE06": {"s": 0.003, "p": 0.013, "d": 0.001}, "isotropic_a_MHz": {"HSE06": -10.6, "DD-PBE0": -9.92, "r²SCAN": -12.2, "PBEsol": -9.88, "PBEsol on the mesh": -12.0}, "axial_b_MHz": {"HSE06": -2.23, "DD-PBE0": -2.21, "r²SCAN": -2.25, "PBEsol": -2.12, "PBEsol on the mesh": -2.03}, "principal_values_in_HSE06_MHz": [-15.1, -8.54, -8.27], "axis_of_b_in_HSE06": "0.60 -0.60 -0.53"}, {"nucleus": "²⁹Si", "count": 2, "place_Å": "-2.75 0.61 -3.32", "from_the_nearest_atom_with_the_most_spin_Å": 3.77, "neighbours": "4 Si at 2.35 to 2.36 Å", "spin_on_each_atom": {"HSE06": 0.039, "DD-PBE0": 0.039, "r²SCAN": 0.038, "PBEsol": 0.039, "PBEsol on the mesh": 0.04}, "spin_in_its_sphere_in_HSE06": {"s": 0.002, "p": 0.013, "d": 0.002}, "isotropic_a_MHz": {"HSE06": -9.71, "DD-PBE0": -8.85, "r²SCAN": -11.3, "PBEsol": -8.32, "PBEsol on the mesh": -11.0}, "axial_b_MHz": {"HSE06": -2.27, "DD-PBE0": -2.22, "r²SCAN": -2.24, "PBEsol": -2.06, "PBEsol on the mesh": -2.07}, "principal_values_in_HSE06_MHz": [-14.2, -7.63, -7.25], "axis_of_b_in_HSE06": "0.62 0.54 0.58"}], "agreement_between_methods": {"about": "Each is against HSE06. The overlap is 1 − Σ|s − s′|/Σ(|s| + |s′|) over all atoms, and is 1 where their spins are the same. The counts and the mean are over the shells above that have a principal value of 5 MHz or more in HSE06, and the mean is of the changes' sizes, in the principal value whose axis lies nearest to that of HSE06's largest.", "DD-PBE0": {"overlap_of_the_atoms'_spins": 0.95, "shells_with_the_same_sign_of_a": "8 of 8", "same_strongest_shell": true, "mean_change_in_the_largest_principal_value_percent": 12}, "r²SCAN": {"overlap_of_the_atoms'_spins": 0.96, "shells_with_the_same_sign_of_a": "8 of 8", "same_strongest_shell": true, "mean_change_in_the_largest_principal_value_percent": 10}, "PBEsol": {"overlap_of_the_atoms'_spins": 0.89, "shells_with_the_same_sign_of_a": "8 of 8", "same_strongest_shell": true, "mean_change_in_the_largest_principal_value_percent": 23}}, "host_crystal": {"space_group": "Fd-3m", "primitive_cell_Å": ["0.0000 2.7221 -2.7221", "-2.7221 -2.7221 0.0000", "0.0000 2.7221 2.7221"], "supercell_matrix": [[-3, -6, -3], [-3, 0, 3], [-3, 0, -3]], "nearest_image_Å": 16.3}, "run_times": ["a rough start in PBEsol or PBEsol+U, an HSE06 relaxation, and the couplings in HSE06 and then in the three other methods, and in PBEsol on a mesh, in VASP (217 atoms): 4,880 s on 32 vCPUs (AMD EPYC).", "a rough start in PBEsol or PBEsol+U and an HSE06 relaxation of the other state, in VASP (217 atoms): 2,038 s on 32 vCPUs (AMD EPYC)."]}